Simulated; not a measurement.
{"material": "amorphous Ge₃₁Te₆₉", "family": "selector and phase-change alloys", "design": {"base": "Te", "second": "Ge", "second_percent": 31, "third": null, "third_percent": 0, "fourth": null, "fourth_percent": 0}, "nominal_atomic_percent": {"Ge": 31.0, "Te": 69.0}, "method": "One cell of this glass, which learned potentials quenched from the melt and DFT then relaxed. One cell's values scatter about the glass's. The melts were cooled under a load, which was chosen to bring six trial glasses near their measured densities. So fast a quench leaves more disorder than a real glass has, and the composition may really crystallise or unmix. VASP then calculated the cells in r²SCAN+rVV10 at one k-point, without spin. A cell counts as relaxed if no force is over 0.15 eV/Å. A learned potential proposes how the ions follow a strain or a field, and directions in which it slides are pinned. That can leave one cell's modulus a fifth too high. The moduli are Voigt's averages, an upper bound. Neighbours are counted within 0.4 Å of the sum of their covalent radii but not across four-membered rings, and their means are over the atoms. The mean bond length averages each kind of bond's median. The formation energy is from the elements' crystals and molecules, whose runs had their own cutoff and k-meshes, with no correction. The electrons' responses are plain r²SCAN's. The spectrum is of independent electrons on a finer mesh, with the empty bands raised by HSE06's shift. Tauc's line is fitted where α is 100,000 to 400,000 per cm. The index is at 1550 nm, from that spectrum alone. The index leaves out the defects' absorption, below the Tauc gap or under 0.25 eV in r²SCAN. A nearly gapless cell's index can be a fifth from the others'.", "check_against_measurements": {"summary": "Against measurements on chalcogenide films and glasses, this method's mean error, and its root-mean-square error in a change, were: density 3% low and 4% (32 cases, and 1 with no value); Young's modulus 14% low and 20% (32 cases); index 7% high and 11% (18 cases); dielectric constant κ 4% high and 24% (8 cases, and 2 with no value); Tauc gap 22% low and 29% (27 cases). Over amorphous materials of all sorts, they were 1% high and 2% for 50 bond lengths, and 1% high and 13% for 53 coordination numbers. Between like materials the Tauc gap did no better than predicting no change. There were too few cases to judge dielectric constant κ. No formation energy or thermal conductivity was compared.", "properties": {"density": {"bar": "met", "least_change_taken_as_resolved": "10%"}, "Young's modulus": {"bar": "missed, with an error in a change of 20%, against a bar of 13% and 44% for predicting no change", "least_change_taken_as_resolved": "22%"}, "refractive index": {"bar": "missed, with an error in a change of 11%, against a bar of 3.5% and 22% for predicting no change", "least_change_taken_as_resolved": "13%"}, "mean bond length": {"bar": "missed, with an error in a change of 2.7% among films, against a bar of 2% and 22% for predicting no change", "least_change_taken_as_resolved": "4%"}, "mean coordination number": {"bar": "missed, with an error in a change of 13% (15% among films), against a bar of 10% and 69% for predicting no change", "least_change_taken_as_resolved": "17%"}}, "failed": {"Tauc gap, between like materials": "an error in a change of 29%, against a bar of 9% and 24% for predicting no change"}}, "atoms_in_the_cell": {"Ge": 31, "Te": 69}, "density_g_per_cm3": 5.518, "youngs_modulus_gpa": 23.032, "mean_coordination": 2.68, "mean_bond_length_angstrom": 2.711, "formation_energy_ev_per_atom": 0.066, "refractive_index": 4.991, "tauc_gap_ev": 0.491, "bulk_modulus_gpa": 19.361, "shear_modulus_gpa": 8.847, "hse06_gap_between_levels_at_gamma_ev": 0.716, "failures": ["It gave no response to a field. The electrons didn't reach self-consistency."], "structure_from_the_learned_potential": {"cubic_cell_side_angstrom": 14.83, "positions_angstrom": {"Ge": [[1.7, 4.908, 8.728], [14.083, 7.502, 2.373], [8.836, 7.87, 2.519], [5.768, 13.565, 8.489], [3.776, 10.637, 0.223], [1.594, 3.901, 3.11], [7.804, 3.343, 5.481], [5.269, 3.609, 1.002], [6.37, 9.614, 4.016], [0.522, 1.706, 5.631], [14.153, 1.634, 9.666], [13.878, 11.261, 5.687], [12.39, 13.904, 12.344], [8.751, 2.814, 0.566], [0.827, 7.044, 9.788], [5.329, 12.997, 11.94], [6.474, 9.448, 7.709], [10.985, 2.371, 9.901], [12.177, 13.879, 8.442], [3.129, 5.112, 12.958], [10.441, 13.369, 0.514], [13.44, 5.521, 1.026], [2.15, 14.18, 0.145], [0.495, 13.073, 6.839], [13.008, 10.31, 8.576], [11.449, 1.182, 13.384], [11.523, 1.838, 6.303], [1.214, 7.719, 13.989], [5.001, 8.565, 11.731], [5.68, 4.579, 7.909], [2.581, 12.079, 3.572]], "Te": [[14.497, 5.687, 13.507], [10.552, 9.47, 0.971], [6.098, 12.215, 4.339], [0.179, 1.115, 13.997], [9.326, 12.01, 2.409], [0.087, 9.437, 0.8], [13.032, 6.737, 9.855], [1.328, 0.808, 8.009], [3.588, 12.709, 9.928], [4.333, 8.708, 5.387], [3.02, 12.503, 6.104], [13.85, 8.622, 6.653], [2.999, 3.058, 14.736], [14.068, 3.191, 1.94], [4.366, 3.636, 5.903], [12.474, 3.663, 7.942], [2.303, 1.227, 3.806], [9.051, 4.326, 9.964], [1.844, 11.927, 13.565], [7.465, 7.611, 10.895], [4.115, 5.809, 9.604], [7.268, 11.977, 6.967], [8.34, 13.697, 13.778], [10.806, 5.557, 0.941], [0.467, 13.454, 2.802], [9.774, 5.385, 7.339], [6.993, 2.533, 8.872], [0.181, 4.281, 5.485], [10.418, 6.221, 13.095], [7.416, 13.658, 10.486], [4.389, 0.327, 13.262], [5.913, 10.791, 13.253], [11.029, 5.605, 4.374], [8.843, 1.457, 12.894], [12.078, 9.182, 10.71], [7.665, 5.073, 3.316], [0.137, 11.9, 9.239], [4.384, 9.811, 9.396], [2.596, 9.377, 3.235], [4.455, 12.857, 1.839], [1.471, 8.84, 11.635], [12.257, 3.388, 12.389], [13.194, 0.269, 5.065], [8.718, 9.108, 4.975], [12.449, 12.138, 14.241], [10.963, 12.727, 10.56], [9.081, 8.707, 13.525], [6.688, 0.91, 4.437], [12.072, 8.413, 3.738], [13.333, 11.388, 3.144], [7.078, 4.956, 14.476], [9.189, 14.384, 4.053], [9.896, 0.453, 7.766], [5.086, 0.92, 7.141], [11.309, 0.895, 1.167], [6.543, 1.351, 1.358], [6.459, 8.833, 1.599], [1.591, 8.674, 7.795], [3.323, 0.801, 10.692], [7.173, 6.475, 6.916], [11.474, 11.663, 6.895], [5.65, 4.667, 12.036], [0.93, 3.467, 10.847], [0.038, 14.471, 11.629], [8.566, 9.586, 9.35], [10.249, 2.821, 4.238], [4.874, 5.11, 3.088], [1.113, 6.844, 4.018], [3.562, 7.041, 0.01]]}}, "structure_relaxed_by_dft": {"cubic_cell_side_angstrom": 14.928, "positions_angstrom": {"Ge": [[1.678, 4.732, 7.594], [14.237, 7.536, 2.548], [8.753, 8.184, 2.66], [5.799, 13.803, 8.427], [3.732, 10.954, 0.15], [1.869, 3.775, 3.104], [8.044, 4.008, 5.724], [5.516, 3.812, 1.054], [6.28, 9.768, 4.122], [0.337, 1.63, 5.742], [14.067, 1.424, 9.472], [13.876, 11.373, 5.842], [12.582, 13.949, 12.417], [8.965, 2.973, 0.252], [1.068, 6.698, 10.809], [5.391, 13.307, 11.914], [6.492, 9.409, 8.456], [10.772, 2.484, 9.941], [12.138, 13.923, 8.567], [2.771, 4.702, 13.172], [10.522, 13.598, 0.488], [13.701, 5.563, 1.112], [2.004, 14.416, 0.263], [0.688, 12.725, 7.093], [13.161, 10.119, 8.708], [11.783, 1.242, 13.335], [11.46, 1.648, 6.295], [1.295, 7.89, 14.019], [4.418, 9.055, 11.853], [5.599, 4.82, 8.093], [2.559, 12.173, 3.463]], "Te": [[14.836, 5.685, 13.692], [10.777, 9.016, 1.183], [6.013, 12.366, 4.432], [0.1, 1.247, 14.005], [9.428, 12.334, 2.495], [0.205, 9.455, 0.93], [13.498, 6.429, 9.739], [1.181, 0.272, 7.961], [3.589, 13.037, 9.946], [4.263, 8.682, 5.333], [3.134, 12.435, 6.025], [14.459, 8.948, 6.786], [3.114, 3.01, 0.416], [14.318, 3.232, 2.093], [3.833, 4.12, 6.288], [12.293, 3.607, 7.903], [2.241, 1.159, 3.956], [8.985, 4.594, 9.921], [1.699, 12.192, 13.739], [6.774, 7.834, 10.891], [4.274, 5.571, 10.268], [7.131, 12.014, 7.071], [8.47, 13.86, 13.763], [11.123, 5.237, 0.657], [0.388, 13.593, 2.869], [9.933, 5.476, 7.268], [7.102, 2.675, 8.469], [0.077, 4.487, 5.437], [10.506, 6.256, 13.122], [7.415, 14.15, 10.425], [4.43, 0.278, 13.505], [5.837, 11.061, 13.237], [11.389, 5.504, 4.378], [9.086, 1.484, 12.802], [12.063, 8.627, 10.515], [8.328, 5.53, 3.188], [0.06, 11.837, 9.522], [3.998, 10.292, 9.313], [2.725, 9.488, 3.096], [4.465, 13.065, 1.791], [1.032, 9.203, 11.777], [12.49, 3.364, 11.981], [13.157, 0.051, 5.088], [8.711, 9.318, 5.041], [12.61, 12.342, 14.475], [11.09, 12.706, 10.726], [9.147, 8.667, 13.834], [6.646, 1.0, 4.164], [12.19, 8.456, 3.896], [13.551, 11.361, 3.268], [6.972, 4.957, 14.104], [9.148, 14.493, 4.19], [9.823, 0.207, 7.727], [5.165, 0.932, 6.978], [11.318, 1.121, 1.038], [6.843, 1.511, 1.286], [6.575, 9.118, 1.595], [2.34, 7.18, 8.394], [3.28, 1.327, 11.179], [7.123, 6.6, 6.902], [11.552, 11.614, 7.163], [5.358, 3.58, 12.132], [1.066, 3.426, 9.824], [0.108, 14.704, 11.606], [8.256, 10.14, 10.319], [10.321, 2.797, 4.259], [5.516, 5.337, 3.131], [1.215, 6.909, 4.206], [3.751, 7.014, 14.37]]}}, "run_times": ["melt and quench on a learned NEP in LAMMPS, and an anneal on PET-MAD-S 1.6, 6 runs (100 atoms): 614 to 997 s each on 4 vCPUs (AMD EPYC, Intel Xeon).", "r²SCAN+rVV10 relaxation in VASP, 6 runs (100 atoms): 910 to 2,572 s each on 16 vCPUs (AMD EPYC, Intel Xeon).", "r²SCAN response to a field in VASP, with no result, 3 runs: 78 to 7,714 s each on 16 vCPUs (AMD EPYC, Intel Xeon).", "r²SCAN+rVV10 elastic constants in VASP, 6 runs (100 atoms): 1,001 to 1,315 s each on 16 vCPUs (AMD EPYC, Intel Xeon).", "HSE06 levels in VASP, 4 runs (100 atoms): 158 to 255 s each on 16 vCPUs (AMD EPYC).", "r²SCAN optical spectrum in VASP, 4 runs (100 atoms): 386 to 1,081 s each on 16 vCPUs (AMD EPYC).", "r²SCAN response to a field in VASP (100 atoms): 3,488 s on 16 vCPUs (Intel Xeon).", "r²SCAN+rVV10 force constants in VASP (100 atoms): 832 s on 16 vCPUs (AMD EPYC)."]}